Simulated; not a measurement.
{"material": "amorphous SiO₂/largely crystalline HfO₂ with an oxide layer of 75% Dy and 25% La", "family": "dipole layers between amorphous silica and largely crystalline hafnia", "design": {"dopant": "La", "codopant": "Dy", "share": 75}, "added_cations_1e14_per_cm2": {"Dy": 5.44, "La": 1.81}, "method": "Learned potentials made this structure. NEP89 quenched the two films, and PET-MAD relaxed them, and then, with every mass set to 25 u, melted the middle of the stack at 5000 K, held it at 3200 K for 4.5 ps, cooled it to 1400 K in 9 ps and then to 100 K, and relaxed it. r²SCAN in our DFT code at 500 eV (PAW, Γ point, dipole correction) then relaxed it for up to 12 steps, towards 0.12 eV/Å. Atoms tagged 0 stayed where the potentials put them, and those tagged 2 moved as one body. The undoped stacks' and crystalline oxides' values were calculated beforehand in our DFT code, with the same PAW files. A threshold shift is the vacuum step of a blank, which is the same stack with a layer of HfO₂, less this stack's. The learned potential is poor for open 4f shells, so it melted Y in place of Dy, and only the DFT relaxation tells the two apart. There Dy is trivalent, with its 4f electrons held in the core, so their levels are left out of the gap.", "check_against_measurements": "This method missed its check: for six elements, differences between mean shifts were 0.32 V off, where 0.25 was allowed and predicting no change gives 0.44. That supports a large change's direction, and not its size. The other quantities are unchecked. Measured with Dy alone, in other stacks: about −0.25 V from a 1 nm cap, of which an unknown share reached the interface (Van Elshocht et al., Journal of Vacuum Science and Technology B 27, 209, 2009).", "limits": "There is no silicon channel, gate metal or fixed charge, and the layer was put at the interface by hand. The potentials have no explicit long-range electrostatics. PET-MAD's energies favour large dipoles more than r²SCAN's do, so it probably exaggerates differences between layers. The slab's free faces can set its gap. The melt's height is fixed by an assumed volume for each oxide, which the added thickness mostly repeats.", "note": "This is one small glass. Its step scatters from glass to glass by 0.6 to 1.2 V, depending on the layer, so only the mean of many is a prediction. A state's shares are as our DFT code divides it among the atoms, and another division would give other shares.", "caution": "Some of these results are doubtful; see the notes after them.", "zero_of_the_shifts": "The blank only adds HfO₂ to HfO₂, which should shift nothing, yet its vacuum step lies 0.26 ± 0.05 V from that of the stack with no layer, for an unknown cause. So the zero of these shifts is unsure by about that much, and those from the blank were mostly more negative than the measured ones.", "threshold_shift_of_all_cells_V": {"mean": -0.403, "standard_error": 0.076, "cells": 128, "mean_from_the_stack_with_no_layer": -0.138}, "r2SCAN": {"vacuum_step_hafnia_less_silica_eV": -1.881, "slab_gap_eV": 3.968, "highest_filled_state_shares": {"Si": 0.02, "O": 0.96, "Hf": 0.0, "Dy": 0.01, "La": 0.0}, "lowest_empty_state_shares": {"Si": 0.0, "O": 0.39, "Hf": 0.61, "Dy": 0.0, "La": 0.0}, "threshold_shift_V": 0.028, "largest_force_left_eV_per_angstrom": 0.082, "dopants": {"Dy": {"effective_coordination_number": 4.96, "oxygen_bond_angstrom": 2.269, "share_of_its_oxygens_on_Si": 0.44, "share_of_its_oxygens_on_Hf": 0.52}, "La": {"effective_coordination_number": 5.69, "oxygen_bond_angstrom": 2.435, "share_of_its_oxygens_on_Si": 0.25, "share_of_its_oxygens_on_Hf": 0.67}}, "Si_O_Si_bridges": 44, "oxygens_on_one_Si": 9, "O_O_bonds": 0}, "structure_from_the_learned_potentials": {"cell_angstrom": [10.5, 10.5, 29.0], "elements": "Si Si Si O O O O O Si O O O O O O O O O Si O Si O O O Si O O O O O Si O Si O O Si Si O Si Si Si O O O Si O O O Si O O Si O Si Si O O O O O O O O Si O O O Si Si O Si Si Hf O O Hf Hf O Hf O O O O O O Hf O Hf O Hf Hf O O Hf Hf O O O O Hf O O Hf O O O O Hf Hf Hf O Hf O O O O O Hf O O O O O Hf O Hf Hf O Hf O O O Hf O Hf O O O O O Hf O O O Dy La O Dy O O O O Dy O O O Dy O O Dy O Dy O La", "tags": "10100011001001011011010010101011010110001111011001101101000110010101100012212221222112122222121212221112112111221111212111212122111122222121112111111111111111111111", "positions_angstrom": [[5.395, 0.026, 14.877], [5.356, 6.507, 5.709], [5.398, 1.781, 9.094], [4.18, 5.397, 5.548], [1.628, 4.806, 5.477], [1.114, 8.47, 7.643], [4.982, 5.065, 9.502], [6.483, 3.114, 10.941], [8.049, 5.33, 5.921], [6.78, 2.412, 8.374], [1.745, 1.342, 10.028], [6.089, 2.103, 5.857], [2.906, 4.525, 7.772], [4.496, 4.666, 12.021], [0.042, 10.028, 5.845], [9.819, 4.519, 11.643], [4.102, 9.962, 14.073], [6.75, 5.894, 5.116], [3.458, 5.462, 8.999], [7.623, 9.558, 11.055], [1.043, 8.726, 6.051], [5.663, 8.248, 9.484], [2.514, 9.02, 5.492], [9.442, 9.755, 8.177], [0.546, 2.049, 9.222], [4.476, 9.098, 7.395], [9.56, 2.187, 10.079], [7.927, 3.803, 6.43], [7.968, 7.166, 14.166], [8.487, 1.21, 6.626], [9.839, 3.914, 10.208], [2.558, 5.392, 10.341], [0.017, 8.71, 8.801], [2.131, 5.658, 12.902], [3.513, 2.834, 5.836], [2.953, 1.969, 10.939], [0.939, 9.02, 11.797], [0.571, 7.324, 5.391], [4.574, 1.642, 6.209], [4.758, 7.742, 8.229], [5.775, 4.614, 10.951], [0.332, 10.297, 12.528], [4.175, 2.434, 9.993], [5.928, 0.474, 9.916], [0.358, 5.767, 5.83], [0.719, 3.656, 9.333], [0.699, 9.153, 10.185], [5.62, 6.753, 7.292], [9.351, 6.058, 8.356], [3.41, 0.855, 12.001], [8.88, 4.832, 9.281], [4.083, 9.208, 5.815], [6.862, 5.708, 11.387], [2.893, 4.765, 11.817], [9.804, 0.37, 7.049], [9.675, 7.365, 9.232], [4.896, 7.964, 5.09], [0.142, 5.61, 7.451], [4.504, 1.344, 7.813], [5.078, 9.293, 11.752], [2.528, 8.886, 12.134], [0.369, 1.413, 7.753], [4.37, 0.25, 5.391], [3.772, 9.845, 12.488], [9.456, 5.36, 5.094], [1.447, 7.507, 14.722], [3.315, 7.041, 8.396], [0.944, 6.559, 13.547], [6.125, 9.416, 10.522], [8.207, 6.273, 7.242], [3.06, 4.377, 6.149], [7.349, 2.369, 6.838], [2.693, 0.516, 17.586], [9.831, 5.221, 23.854], [6.334, 8.028, 23.909], [8.088, 0.325, 19.652], [1.084, 9.179, 23.478], [9.833, 10.471, 23.855], [8.081, 3.929, 23.483], [1.698, 4.359, 18.968], [1.083, 7.71, 22.088], [1.081, 5.185, 21.896], [2.831, 5.222, 23.849], [4.129, 7.538, 19.048], [6.767, 0.094, 13.989], [2.833, 1.346, 22.379], [10.162, 5.672, 13.975], [8.084, 9.178, 23.482], [6.329, 2.779, 23.91], [6.332, 1.342, 22.384], [1.082, 3.93, 23.477], [8.08, 2.458, 22.096], [8.493, 5.5, 18.259], [2.833, 6.596, 22.379], [7.836, 4.613, 19.926], [4.591, 10.435, 21.897], [1.599, 1.068, 15.828], [2.833, 8.032, 23.905], [4.588, 5.186, 21.898], [4.583, 3.929, 23.48], [2.924, 2.21, 20.33], [0.468, 5.694, 16.945], [0.83, 9.253, 19.821], [8.083, 7.708, 22.093], [3.703, 2.509, 17.609], [1.227, 7.447, 19.047], [8.082, 5.182, 21.899], [0.199, 5.659, 18.937], [8.088, 7.627, 18.843], [4.663, 3.517, 16.026], [4.585, 7.71, 22.091], [9.83, 1.343, 22.382], [8.874, 7.878, 16.982], [9.938, 1.23, 20.285], [9.313, 9.171, 19.603], [6.71, 6.362, 20.122], [8.082, 10.433, 21.9], [5.148, 5.943, 18.661], [6.332, 5.22, 23.856], [1.053, 1.939, 18.124], [5.962, 3.916, 19.28], [8.395, 1.046, 17.813], [1.081, 10.435, 21.895], [5.095, 8.95, 17.962], [9.836, 8.031, 23.906], [4.727, 2.18, 19.447], [4.586, 9.179, 23.48], [1.08, 2.458, 22.088], [0.966, 2.738, 19.918], [9.765, 3.912, 19.871], [6.46, 1.424, 20.263], [6.845, 9.269, 19.083], [6.334, 6.593, 22.383], [4.583, 2.46, 22.09], [9.832, 6.594, 22.381], [6.333, 10.469, 23.858], [2.834, 10.472, 23.848], [0.294, 7.566, 12.31], [2.83, 2.782, 23.903], [3.288, 9.199, 16.944], [10.195, 0.916, 16.91], [9.455, 0.148, 15.212], [9.833, 2.781, 23.907], [2.344, 10.35, 19.465], [0.352, 1.413, 13.867], [7.708, 2.116, 15.054], [6.304, 7.17, 17.615], [7.82, 1.35, 11.353], [4.682, 0.401, 18.464], [6.632, 4.057, 15.621], [9.468, 6.617, 20.263], [3.018, 3.698, 15.077], [7.955, 8.978, 15.219], [4.213, 5.102, 17.18], [5.888, 9.489, 16.067], [10.018, 2.791, 15.884], [1.577, 3.666, 16.64], [5.235, 1.54, 15.453], [0.678, 9.779, 17.698], [1.486, 7.888, 16.777], [2.336, 3.199, 11.818], [8.684, 6.363, 12.212], [8.854, 2.005, 13.111], [8.656, 5.639, 15.804]]}, "structure_after_r2SCAN": {"cell_angstrom": [10.5, 10.5, 29.0], "elements": "Si Si Si O O O O O Si O O O O O O O O O Si O Si O O O Si O O O O O Si O Si O O Si Si O Si Si Si O O O Si O O O Si O O Si O Si Si O O O O O O O O Si O O O Si Si O Si Si Hf O O Hf Hf O Hf O O O O O O Hf O Hf O Hf Hf O O Hf Hf O O O O Hf O O Hf O O O O Hf Hf Hf O Hf O O O O O Hf O O O O O Hf O Hf Hf O Hf O O O Hf O Hf O O O O O Hf O O O Dy La O Dy O O O O Dy O O O Dy O O Dy O Dy O La", "tags": "10100011001001011011010010101011010110001111011001101101000110010101100012212221222112122222121212221112112111221111212111212122111122222121112111111111111111111111", "positions_angstrom": [[5.207, 0.3, 14.634], [5.356, 6.507, 5.709], [5.343, 1.911, 9.17], [4.18, 5.397, 5.548], [1.628, 4.806, 5.477], [1.114, 8.47, 7.643], [4.922, 5.099, 9.5], [6.131, 2.933, 10.65], [8.049, 5.33, 5.921], [6.78, 2.412, 8.374], [1.555, 1.281, 10.097], [6.089, 2.103, 5.857], [2.906, 4.525, 7.772], [4.343, 4.567, 11.988], [0.042, 10.028, 5.845], [9.876, 4.492, 11.635], [3.949, 10.062, 13.962], [6.75, 5.894, 5.116], [3.402, 5.475, 8.986], [7.494, 9.567, 11.075], [1.043, 8.726, 6.051], [5.668, 8.227, 9.478], [2.514, 9.02, 5.492], [9.442, 9.755, 8.177], [0.442, 2.024, 9.226], [4.476, 9.098, 7.395], [9.447, 2.199, 10.059], [7.927, 3.803, 6.43], [7.808, 7.297, 13.8], [8.487, 1.21, 6.626], [9.802, 3.898, 10.196], [2.465, 5.377, 10.296], [0.017, 8.71, 8.801], [1.992, 5.727, 12.797], [3.513, 2.834, 5.836], [2.799, 1.989, 10.875], [0.796, 9.134, 11.793], [0.571, 7.324, 5.391], [4.574, 1.642, 6.209], [4.758, 7.742, 8.229], [5.608, 4.506, 10.902], [0.157, 10.442, 12.435], [3.893, 2.498, 9.838], [5.775, 0.491, 9.939], [0.358, 5.767, 5.83], [0.654, 3.626, 9.296], [0.648, 9.191, 10.176], [5.62, 6.753, 7.292], [9.351, 6.058, 8.356], [3.392, 0.902, 11.885], [8.847, 4.883, 9.33], [4.083, 9.208, 5.815], [6.816, 5.382, 11.454], [2.733, 4.746, 11.777], [9.804, 0.37, 7.049], [9.671, 7.364, 9.238], [4.896, 7.964, 5.09], [0.142, 5.61, 7.451], [4.504, 1.344, 7.813], [4.918, 9.229, 11.686], [2.371, 8.97, 12.125], [0.369, 1.413, 7.753], [4.37, 0.25, 5.391], [3.647, 9.89, 12.389], [9.456, 5.36, 5.094], [1.431, 7.487, 14.702], [3.315, 7.041, 8.396], [0.838, 6.638, 13.497], [6.001, 9.442, 10.501], [8.207, 6.273, 7.242], [3.06, 4.377, 6.149], [7.349, 2.369, 6.838], [2.395, 0.728, 17.32], [9.402, 5.516, 23.511], [5.905, 8.323, 23.566], [7.717, 0.592, 19.297], [0.656, 9.474, 23.135], [9.404, 10.766, 23.512], [7.653, 4.223, 23.14], [1.308, 4.516, 18.682], [0.654, 8.004, 21.744], [0.652, 5.48, 21.553], [2.403, 5.516, 23.506], [3.635, 7.77, 18.383], [6.513, 0.426, 13.649], [2.404, 1.64, 22.036], [10.017, 5.775, 13.865], [7.656, 9.473, 23.139], [5.901, 3.073, 23.567], [5.903, 1.637, 22.042], [0.653, 4.224, 23.134], [7.651, 2.752, 21.753], [8.1, 5.758, 17.967], [2.405, 6.89, 22.036], [7.408, 4.878, 19.604], [4.162, 10.729, 21.554], [1.302, 1.244, 15.581], [2.405, 8.326, 23.562], [4.159, 5.48, 21.555], [4.154, 4.224, 23.137], [2.493, 2.322, 19.975], [0.119, 5.855, 16.73], [0.498, 9.369, 19.526], [7.654, 8.003, 21.75], [3.334, 2.774, 17.32], [0.953, 7.536, 18.901], [7.653, 5.477, 21.556], [-0.181, 5.844, 18.68], [7.73, 7.897, 18.5], [4.288, 3.728, 15.702], [4.156, 8.004, 21.748], [9.402, 1.638, 22.039], [8.396, 8.152, 16.618], [9.474, 1.527, 19.97], [8.988, 9.458, 19.203], [6.268, 6.63, 19.77], [7.653, 10.728, 21.557], [4.769, 6.193, 18.217], [5.903, 5.514, 23.513], [0.678, 2.032, 17.855], [5.526, 4.201, 18.907], [8.111, 1.224, 17.444], [0.652, 10.729, 21.552], [4.851, 9.252, 17.571], [9.407, 8.326, 23.562], [4.341, 2.441, 19.147], [4.158, 9.474, 23.137], [0.652, 2.753, 21.745], [0.538, 2.923, 19.59], [9.344, 4.161, 19.588], [6.105, 1.742, 19.916], [6.48, 9.505, 18.828], [5.905, 6.888, 22.04], [4.154, 2.754, 21.747], [9.403, 6.889, 22.038], [5.904, 10.764, 23.515], [2.405, 10.766, 23.505], [0.163, 7.686, 12.316], [2.402, 3.076, 23.56], [3.136, 9.568, 16.509], [9.949, 0.878, 16.597], [9.226, 0.293, 14.872], [9.404, 3.076, 23.564], [2.06, 10.37, 19.153], [0.154, 1.722, 13.63], [7.487, 2.369, 14.956], [5.948, 7.418, 17.256], [7.655, 1.298, 11.335], [4.372, 0.674, 18.17], [6.288, 4.28, 15.408], [9.059, 6.908, 19.932], [2.625, 3.767, 14.768], [7.748, 9.19, 14.724], [3.744, 5.39, 16.768], [5.82, 9.808, 15.808], [9.756, 2.899, 15.616], [1.195, 3.814, 16.379], [4.953, 1.781, 15.224], [0.486, 9.778, 17.354], [1.738, 7.88, 16.751], [2.144, 3.189, 11.793], [8.64, 6.328, 12.008], [8.621, 2.226, 12.974], [8.356, 5.905, 15.558]]}, "notes_on_the_results": {"known_limit": "Where our DFT code holds a lanthanide's 4f shell in the core, it uses pslibrary's PAW files with an added f projector. That projector was set by agreement with VASP, so a repeat in VASP isn't wholly independent. "}, "run_times": ["melt and quench of 2 cells with the learned potential PET-MAD, 64 runs (164 atoms): 2,496 to 7,906 s each on 4 vCPUs (AMD EPYC, Intel Xeon).", "r²SCAN relaxation in our DFT code, 128 runs (164 atoms): 144 to 1,318 s each on 16 vCPUs (AMD EPYC, Intel Xeon).", "HSE06 single point in our DFT code, 4 runs (164 atoms): 440 to 667 s each on 16 vCPUs (AMD EPYC)."]}